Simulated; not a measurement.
{"formula": "CuPdO3", "space_group": "P-1", "property": "relaxed structure and formation energy", "method": {"name": "r²SCAN", "program": "dft", "known_error": "On oxides and halides in our tests, it missed measured formation enthalpies by 0.07 eV per atom and volumes by 1% on average. Its competing phases and elements may have used any of our builds. Put on one zero, their energies agreed within 0.13 meV per atom in nine of ten, but about one magnetic run in fifty ended in another state."}, "notes": ["A learned potential took the relaxation's first steps, and DFT finished it. No distortion of lower symmetry was looked for, except any that an order of spins or orbitals brings, so the crystal may be unstable against one.", "The hull is built from a list of measured and predicted phases of these elements, in the same method. Most of those were relaxed by a learned potential and then loosely by DFT, which in a few left the potential's cell as it was.", "In our tests the cohesive energies of 22 transition metals missed by 0.4 eV per atom on average, and a compound carries its elements' errors in proportion.", "A label such as O1 counts that element's sites, in the structure's order.", "The formation energy is relative to fcc Cu, fcc Pd (ferromagnetic in r²SCAN, unlike the real metal; the moments lower that metal by about 10 meV per Pd atom) and O₂ molecules.", "r²SCAN binds monovalent Cu in oxides too weakly against divalent Cu and the metal, by about 0.1 eV for each Cu atom in our test against measurement. So it makes Cu₂O unstable against CuO and Cu, though the real one is stable.", "r²SCAN can choose the wrong magnetic order, or give one to a crystal that really has none."], "caution": "Some of these results are doubtful; see the notes after them.", "structure": {"cell": {"a": 4.956, "b": 5.094, "c": 5.248, "alpha": 64.69, "beta": 89.13, "gamma": 63.74}, "sites": [["Cu", "2i", 0.1411, 0.2271, 0.4339], ["Pd", "2i", 0.3383, 0.8149, 0.0244], ["O", "2i", 0.0515, 0.0027, 0.2561], ["O", "2i", 0.2693, 0.2774, 0.762], ["O", "2i", 0.4286, 0.342, 0.2398]], "relaxed_in": "r²SCAN", "before_relaxation": {"source": "a calculated one from the Open Quantum Materials Database", "space_group": "R-3", "cell": {"a": 5.127, "c": 13.624}, "sites": [["Cu", "6c", 0, 0, 0.141], ["Pd", "6c", 0, 0, 0.3434], ["O", "18f", 0.0058, 0.3092, 0.2489]]}}, "values": {"formation_energy_eV_per_atom": -0.563, "energy_above_hull_meV_per_atom": 28, "cohesive_energy_eV_per_atom": 3.87, "band_gap_eV": 0.6, "gap_is_direct": false, "least_direct_gap_eV": 0.69, "density_g_per_cm3": 6.9, "volume_Å3_per_atom": 10.49, "magnetic_order": "antiferromagnetic", "kind_of_order_is_decided_in_this_method": false, "net_moment_μB_per_formula_unit": 0.0, "dimensions_of_bonding": 3, "is_polar": false, "nearest_neighbours_Å": {"Cu–O": 1.9, "Pd–O": 1.99}, "neighbours": {"Cu": "6 O (5 at 1.90 to 2.21 and 1 at 2.51 Å) [CuO₆ octahedron, uneven bonds, angles 74 to 105°]", "Pd": "6 O at 1.99 to 2.04 Å [PdO₆ octahedron, angles 80 to 99°]", "O1": "2 Cu at 1.94 and 2.06 Å and 2 Pd at 2.02 and 2.04 Å", "O2": "2 Cu at 2.00 and 2.21 Å and 2 Pd at 2.02 Å", "O3": "2 Cu at 1.90 and 2.51 Å and 2 Pd at 1.99 and 2.00 Å"}, "shortest_distances_of_other_pairs_Å": {"Cu–Pd": 2.77, "Cu–Cu": 2.89, "Pd–Pd": 2.91}, "lowest_mixture_of_other_formulas": [{"formula": "CuPd3O6", "space_group": "Cmmm", "share_of_atoms": 0.667, "formation_energy_eV_per_atom": -0.573, "structure_is_from": "OQMD"}, {"formula": "Cu3O4", "space_group": "P2_1/c", "share_of_atoms": 0.311, "formation_energy_eV_per_atom": -0.668, "structure_is_by_analogy": true}, {"formula": "O2", "space_group": "C2/m", "share_of_atoms": 0.022, "formation_energy_eV_per_atom": -0.028, "structure_is_from": "the Materials Project"}], "energy_above_that_mixture_meV_per_atom": 28}, "notes_on_the_results": {"notes": ["The crystal's relaxation began in space group R-3 with 10 atoms in the primitive cell, and didn't keep that symmetry.", "Through its 6 O, Cu shares a face with 1 Pd, edges with 3 Cu, and corners with 9 Pd. Through its 6 O, Pd shares a face with 1 Cu, edges with 3 Pd, and corners with 9 Cu.", "Another structure of this formula, one from Alexandria in space group Cmmm, lies 28 meV per atom below the crystal. That structure has a formation energy of −0.591 eV per atom and 10.6 Å³ per atom, and is listed with 10 atoms in its primitive cell. On its own mesh of k-points, that structure's gap is zero in r²SCAN (a full calculation may find another magnetic order, and a gap that differs by about 1 eV).", "The magnetic order is undecided, since the states that were compared may fill their orbitals differently.", "Against the structure on which the magnetic orders were first compared, the lowest one's relaxation strains the crystal by up to 9.4% and shifts atoms by up to 0.13 Å.", "The band gap is indirect, from a point near k = (0.23, 0.35, −0.14) to a point near k = (−0.02, 0.27, 0.06). The least direct gap lies at a point near k = (0.07, 0.44, 0.14). Here k is in the reciprocal axes of the conventional cell.", "Without a U, the gap in r²SCAN of a compound with moments on an open d shell can be several times too narrow."]}, "run_times": {"relaxation_and_ground_state": ["The learned potential PET-MAD, first guess at the structure, which DFT may not use (10 atoms): 7 s on 4 vCPUs (Intel Xeon).", "r²SCAN single point, 9 runs (10 atoms): from 8 s (320 k-points, light settings) to 24 s (320 k-points, spin-polarised, light settings) on 4 vCPUs (Intel Xeon), summing to 2.4 min.", "r²SCAN single point, 24 runs (spin-polarised): from 7 s (20 atoms, 196 k-points, light settings) to 3.0 min (40 atoms, 256 k-points) on 16 vCPUs, summing to 12 min.", "r²SCAN relaxation, 6 runs (spin-polarised): from 8 s (10 atoms, 432 k-points, 5 steps) to 4.5 min (20 atoms, 512 k-points, 6 steps) on 16 vCPUs, summing to 12 min.", "r²SCAN single point with band energies, 3 runs (10 atoms, 392 k-points, spin-polarised): from 18 s (bands at 68 k-points) to 41 s (bands at 586 k-points) on 16 vCPUs, summing to 83 s.", "Together these used 6.7 vCPU-hours."]}}